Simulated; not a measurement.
{"formula": "Ni4GeSi", "space_group": "Pnma", "property": "Bader charges", "method": {"name": "r²SCAN, with Bader's analysis of the density", "program": "our DFT code", "known_error": "In our tests on over 100 crystals, our DFT code's and VASP's mean charges of an element differed by 0.01 e in the median, and by about 0.3 e at most, in perchlorates, where our DFT code's match a calculation with all the electrons."}, "notes": ["Sites are numbered by element in the order of the structure's list, and are given only where an element's atoms differ by 0.05 e or more.", "A Bader charge is not an oxidation state: in a salt it's usually smaller, and in an alloy it also counts how the atoms share the space.", "Our own script averages the atoms' charges, and gives any maximum of the density on a bond between two like atoms of a non-metal or metalloid to those atoms.", "Electrons between the atoms, as in an electride, count as an atom's unless the density has a maximum there."], "structure": {"cell": {"a": 6.077, "b": 3.227, "c": 14.033}, "sites": [["Ni", "4c", 0.0062, 0.25, 0.0662], ["Ni", "4c", 0.0605, 0.25, 0.7921], ["Ni", "4c", 0.1352, 0.25, 0.5516], ["Ni", "4c", 0.119, 0.25, 0.3445], ["Ge", "4c", 0.2501, 0.25, 0.1887], ["Si", "4c", 0.2529, 0.25, 0.9413]], "relaxed_in": "r²SCAN", "starting_structure": "a calculated one from the Alexandria database"}, "values": {"mean_charges_e": {"Ni": -0.15, "Ge": 0.08, "Si": 0.53}, "charges_of_unlike_sites_e": {"Ni1": -0.3, "Ni2": 0.02, "Ni3": -0.06, "Ni4": -0.26}, "mean_basin_volumes_Å3": {"Ni": 11.3, "Ge": 13.5, "Si": 10.1}}, "ground_state": {"method": "r²SCAN", "program": "our DFT code", "energy_above_hull_meV_per_atom": 9, "magnetic_order": "none"}, "run_times": {"this_property": ["Our DFT code, r²SCAN single point with Bader charges (24 atoms, 312 k-points): 1.8 min on 16 vCPUs (Intel Xeon)."]}}